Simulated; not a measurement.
{"material": "amorphous SiO₂/largely crystalline HfO₂ with an oxide layer of 75% Sc and 25% La", "family": "dipole layers between amorphous silica and largely crystalline hafnia", "design": {"dopant": "La", "codopant": "Sc", "share": 75}, "added_cations_1e14_per_cm2": {"La": 1.81, "Sc": 5.44}, "method": "Learned potentials made this structure. NEP89 quenched the two films, and PET-MAD relaxed them, and then, with every mass set to 25 u, melted the middle of the stack at 5000 K, held it at 3200 K for 4.5 ps, cooled it to 1400 K in 9 ps and then to 100 K, and relaxed it. r²SCAN at 500 eV (PAW, Γ point, dipole correction) then relaxed it for up to 12 steps, towards 0.12 eV/Å. Atoms tagged 0 stayed where the potentials put them, and those tagged 2 moved as one body. The undoped stacks' and crystalline oxides' values were calculated beforehand in the DFT code, with the same PAW files. A threshold shift is the vacuum step of a blank, which is the same stack with a layer of HfO₂, less this stack's.", "check_against_measurements": "This method missed its check: for six elements, differences between mean shifts were 0.32 V off, where 0.25 was allowed and predicting no change gives 0.44. That supports a large change's direction, and not its size. The other quantities are unchecked. Measured with Sc alone, in other stacks: −0.05 V for a whole film of its oxide, with fixed charge taken out (Adachi et al., ECS Transactions 11(4), 157, 2007).", "limits": "There is no silicon channel, gate metal or fixed charge, and the layer was put at the interface by hand. The potentials have no explicit long-range electrostatics. PET-MAD's energies favour large dipoles more than r²SCAN's do, so it probably exaggerates differences between layers. The slab's free faces can set its gap. The melt's height is fixed by an assumed volume for each oxide, which the added thickness mostly repeats.", "note": "This is one small glass. Its step scatters from glass to glass by 0.6 to 1.2 V, depending on the layer, so only the mean of many is a prediction. A state's shares are as the DFT code divides it among the atoms, and another division would give other shares.", "zero_of_the_shifts": "The blank only adds HfO₂ to HfO₂, which should shift nothing, yet its vacuum step lies 0.26 ± 0.05 V from that of the stack with no layer, for an unknown cause. So the zero of these shifts is unsure by about that much, and those from the blank were mostly more negative than the measured ones.", "threshold_shift_of_all_cells_V": {"mean": -0.344, "standard_error": 0.061, "cells": 128, "mean_from_the_stack_with_no_layer": -0.079}, "r2SCAN": {"vacuum_step_hafnia_less_silica_eV": -0.745, "slab_gap_eV": 3.867, "highest_filled_state_shares": {"Si": 0.0, "O": 0.94, "Hf": 0.05, "La": 0.0, "Sc": 0.01}, "lowest_empty_state_shares": {"Si": 0.0, "O": 0.04, "Hf": 0.0, "La": 0.95, "Sc": 0.0}, "threshold_shift_V": -0.503, "largest_force_left_eV_per_angstrom": 0.36, "dopants": {"La": {"effective_coordination_number": 5.31, "oxygen_bond_angstrom": 2.472, "share_of_its_oxygens_on_Si": 0.91, "share_of_its_oxygens_on_Hf": 0.36}, "Sc": {"effective_coordination_number": 5.0, "oxygen_bond_angstrom": 2.084, "share_of_its_oxygens_on_Si": 0.48, "share_of_its_oxygens_on_Hf": 0.52}}, "Si_O_Si_bridges": 39, "oxygens_on_one_Si": 18, "O_O_bonds": 0}, "structure_from_the_learned_potentials": {"cell_angstrom": [10.5, 10.5, 29.0], "elements": "Si O O O O O O Si O Si O O Si O Si Si O O O O O O O Si O Si Si Si O Si O O Si O Si O O O Si Si O O O O O O Si Si O O O O O O Si Si O O O O O Si Si O O O O Si O Si O Si Hf O O Hf O O Hf Hf Hf O O Hf O O Hf O O O O O O Hf Hf O O Hf O O O O O O O O Hf O O Hf O O Hf Hf O O Hf O O O O O O Hf O Hf O O O Hf O O O Hf Hf Hf Hf O O O O O Hf Hf O O O O La Sc Sc Sc Sc O O O Sc O La O O Sc O O", "tags": "11101010101011101001100101010110001111101001011000011100110100110100000121111222111222112121221211121112111222122122121122212111121221212121222211111111111111111111", "positions_angstrom": [[8.225, 3.258, 11.762], [2.651, 10.382, 11.287], [1.425, 8.365, 14.716], [4.388, 4.452, 6.25], [7.888, 9.375, 18.172], [7.135, 4.186, 6.183], [1.783, 2.264, 11.948], [8.097, 5.47, 6.559], [7.446, 1.909, 12.195], [2.338, 1.19, 5.995], [6.378, 1.151, 9.993], [5.652, 2.505, 7.628], [5.91, 7.438, 9.774], [7.042, 6.308, 10.137], [2.386, 9.624, 15.15], [0.326, 8.301, 8.62], [8.573, 7.805, 11.988], [5.387, 7.601, 8.228], [7.51, 8.94, 7.161], [8.502, 10.331, 11.046], [1.56, 0.533, 14.953], [2.685, 3.723, 7.963], [7.8, 0.941, 7.752], [0.735, 3.318, 11.182], [9.202, 10.196, 5.606], [7.023, 0.549, 11.366], [0.176, 9.542, 5.937], [7.562, 4.933, 14.401], [9.549, 5.746, 5.858], [3.1, 1.45, 11.31], [0.485, 9.158, 12.089], [5.148, 8.707, 5.966], [6.307, 1.23, 8.399], [0.181, 9.492, 7.552], [1.851, 8.997, 11.223], [3.487, 5.589, 12.883], [9.465, 8.273, 9.513], [4.637, 7.126, 10.704], [7.378, 5.003, 9.283], [5.132, 10.328, 6.222], [7.984, 4.373, 12.89], [1.743, 5.409, 6.022], [5.978, 4.854, 8.464], [0.672, 4.849, 11.636], [0.517, 6.892, 7.829], [3.368, 1.861, 9.759], [4.046, 6.967, 12.231], [0.481, 6.482, 6.255], [0.49, 7.967, 5.47], [2.345, 2.781, 5.537], [3.814, 0.568, 5.677], [6.851, 8.727, 10.121], [1.537, 8.553, 9.684], [9.777, 2.671, 11.723], [2.765, 4.144, 6.392], [6.256, 7.944, 6.897], [7.833, 3.813, 10.283], [1.87, 7.515, 19.937], [8.501, 5.274, 8.134], [6.194, 10.108, 12.378], [6.557, 0.323, 5.56], [7.849, 10.387, 6.49], [7.57, 10.338, 15.214], [2.565, 9.269, 16.778], [1.267, 0.123, 5.365], [0.969, 2.847, 9.62], [5.297, 0.058, 7.848], [2.272, 2.344, 8.708], [1.971, 1.234, 7.578], [5.749, 4.013, 7.074], [7.004, 6.656, 6.279], [8.419, 8.714, 10.657], [10.13, 2.236, 23.2], [4.02, 1.204, 16.936], [0.826, 3.244, 15.27], [0.38, 5.804, 19.557], [8.39, 9.879, 13.866], [3.732, 3.985, 23.626], [2.289, 7.483, 22.105], [4.88, 5.733, 23.192], [1.588, 7.215, 16.476], [4.107, 2.317, 14.669], [3.498, 4.068, 16.265], [10.128, 5.735, 23.208], [6.13, 5.734, 21.608], [6.172, 0.483, 23.574], [0.65, 2.408, 19.409], [5.019, 3.428, 18.324], [8.98, 7.486, 23.635], [4.305, 5.902, 19.038], [8.983, 0.492, 23.634], [0.427, 6.018, 15.359], [8.981, 3.984, 23.63], [4.878, 9.231, 23.198], [0.606, 9.031, 19.535], [0.879, 9.228, 21.623], [4.954, 8.868, 18.162], [2.43, 2.282, 15.83], [3.689, 6.788, 15.959], [0.923, 3.987, 23.573], [6.5, 1.068, 15.056], [5.243, 7.394, 13.242], [2.216, 3.941, 19.995], [3.407, 9.232, 21.811], [1.549, 5.558, 17.804], [6.933, 1.849, 17.69], [6.179, 5.718, 19.368], [8.659, 2.236, 21.811], [0.923, 0.485, 23.573], [7.545, 7.485, 22.101], [9.471, 5.654, 17.954], [3.731, 7.483, 23.625], [10.13, 9.235, 23.21], [3.214, 4.395, 18.303], [8.658, 9.237, 21.824], [3.404, 5.734, 21.809], [8.674, 0.876, 18.0], [0.886, 2.234, 21.617], [9.804, 2.586, 17.735], [7.491, 0.644, 19.965], [0.878, 5.738, 21.621], [3.41, 2.232, 21.816], [6.172, 3.99, 23.573], [6.12, 2.252, 19.493], [3.732, 0.481, 23.629], [6.395, 9.412, 19.504], [4.972, 0.515, 19.578], [6.703, 6.571, 17.559], [9.73, 7.517, 19.875], [7.546, 0.486, 22.106], [10.199, 0.478, 19.297], [8.657, 5.736, 21.82], [6.171, 7.48, 23.569], [10.139, 4.297, 16.498], [7.543, 3.987, 22.101], [3.556, 10.388, 18.283], [4.878, 2.234, 23.205], [7.079, 7.485, 19.946], [6.132, 2.24, 21.622], [10.162, 4.0, 19.921], [0.922, 7.486, 23.583], [6.132, 9.23, 21.616], [2.294, 3.983, 22.1], [2.295, 0.482, 22.102], [8.824, 0.306, 16.119], [2.62, 7.815, 12.047], [6.047, 4.518, 14.89], [4.411, 1.68, 12.116], [0.22, 6.705, 13.053], [4.938, 0.683, 13.709], [8.649, 7.451, 18.13], [5.413, 7.738, 16.557], [7.092, 8.166, 13.412], [8.526, 4.174, 15.456], [0.227, 8.217, 17.633], [6.684, 8.956, 15.453], [5.465, 2.554, 16.235], [2.165, 0.113, 19.714], [10.248, 0.525, 13.22], [3.796, 9.742, 14.432], [1.982, 2.577, 17.861], [4.159, 5.199, 14.701], [7.112, 3.999, 19.956], [7.871, 6.515, 14.319]]}, "structure_after_r2SCAN": {"cell_angstrom": [10.5, 10.5, 29.0], "elements": "Si O O O O O O Si O Si O O Si O Si Si O O O O O O O Si O Si Si Si O Si O O Si O Si O O O Si Si O O O O O O Si Si O O O O O O Si Si O O O O O Si Si O O O O Si O Si O Si Hf O O Hf O O Hf Hf Hf O O Hf O O Hf O O O O O O Hf Hf O O Hf O O O O O O O O Hf O O Hf O O Hf Hf O O Hf O O O O O O Hf O Hf O O O Hf O O O Hf Hf Hf Hf O O O O O Hf Hf O O O O La Sc Sc Sc Sc O O O Sc O La O O Sc O O", "tags": "11101010101011101001100101010110001111101001011000011100110100110100000121111222111222112121221211121112111222122122121122212111121221212121222211111111111111111111", "positions_angstrom": [[8.32, 3.366, 11.75], [2.147, 10.607, 11.368], [1.77, 9.298, 14.777], [4.388, 4.452, 6.25], [8.226, 10.08, 17.915], [7.135, 4.186, 6.183], [1.857, 2.535, 11.966], [8.097, 5.47, 6.559], [7.374, 2.123, 12.153], [2.338, 1.19, 5.995], [6.34, 1.24, 9.99], [5.652, 2.505, 7.628], [5.982, 7.523, 9.739], [7.107, 6.392, 10.077], [2.83, 10.347, 15.447], [0.326, 8.301, 8.62], [8.457, 8.026, 11.871], [5.387, 7.601, 8.228], [7.51, 8.94, 7.161], [8.528, 10.518, 10.852], [2.173, 1.266, 14.968], [2.685, 3.723, 7.963], [7.8, 0.941, 7.752], [0.711, 3.377, 11.11], [9.202, 10.196, 5.606], [7.11, 0.723, 11.331], [0.176, 9.542, 5.937], [7.904, 5.26, 14.302], [9.549, 5.746, 5.858], [3.003, 1.522, 11.326], [0.449, 8.916, 12.135], [5.148, 8.707, 5.966], [6.307, 1.23, 8.399], [0.181, 9.492, 7.552], [1.789, 9.016, 11.238], [3.667, 5.864, 12.936], [9.464, 8.316, 9.484], [4.778, 7.234, 10.738], [7.379, 5.042, 9.275], [5.132, 10.328, 6.222], [8.247, 4.596, 12.804], [1.743, 5.409, 6.022], [5.978, 4.854, 8.464], [0.59, 4.939, 11.393], [0.517, 6.892, 7.829], [3.355, 1.852, 9.774], [4.202, 7.219, 12.25], [0.481, 6.482, 6.255], [0.49, 7.967, 5.47], [2.345, 2.781, 5.537], [3.814, 0.568, 5.677], [6.854, 8.868, 9.972], [1.544, 8.555, 9.691], [9.818, 2.694, 11.724], [2.765, 4.144, 6.392], [6.256, 7.944, 6.897], [7.89, 3.894, 10.279], [2.296, 8.193, 19.692], [8.501, 5.274, 8.134], [6.378, 10.265, 12.408], [6.557, 0.323, 5.56], [7.849, 10.387, 6.49], [8.001, 10.759, 15.069], [2.743, 10.13, 17.08], [1.267, 0.123, 5.365], [0.946, 2.792, 9.589], [5.297, 0.058, 7.848], [2.272, 2.344, 8.708], [1.971, 1.234, 7.578], [5.749, 4.013, 7.074], [7.004, 6.656, 6.279], [8.398, 8.911, 10.532], [10.585, 2.969, 22.981], [4.66, 1.989, 16.818], [1.422, 4.103, 15.274], [0.734, 6.419, 19.381], [8.721, 10.184, 13.71], [4.187, 4.718, 23.408], [2.745, 8.217, 21.886], [5.336, 6.466, 22.974], [1.736, 7.796, 16.236], [4.622, 2.84, 14.479], [4.108, 4.699, 16.189], [10.583, 6.468, 22.99], [6.585, 6.467, 21.389], [6.627, 1.216, 23.355], [1.167, 2.962, 19.229], [5.516, 4.402, 18.416], [9.435, 8.22, 23.416], [4.638, 6.802, 18.79], [9.439, 1.225, 23.416], [0.576, 6.702, 15.13], [9.436, 4.717, 23.411], [5.334, 9.964, 22.98], [1.022, 9.636, 19.281], [1.335, 9.962, 21.404], [5.253, 9.756, 18.074], [2.981, 3.033, 15.716], [3.842, 7.448, 15.922], [1.378, 4.72, 23.354], [6.969, 1.515, 14.927], [5.377, 7.653, 13.328], [2.645, 4.713, 19.772], [3.863, 9.965, 21.592], [1.808, 6.098, 17.551], [7.467, 2.655, 17.47], [6.504, 6.39, 19.138], [9.114, 2.97, 21.592], [1.379, 1.218, 23.354], [8.0, 8.219, 21.882], [9.746, 6.302, 17.807], [4.187, 8.216, 23.406], [10.586, 9.968, 22.991], [3.661, 5.218, 18.152], [9.113, 9.971, 21.605], [3.859, 6.467, 21.591], [9.126, 1.502, 17.748], [1.342, 2.967, 21.398], [10.346, 3.166, 17.515], [7.986, 1.366, 19.72], [1.333, 6.471, 21.402], [3.866, 2.966, 21.597], [6.628, 4.723, 23.354], [6.679, 3.048, 19.303], [4.188, 1.215, 23.41], [6.791, 10.165, 19.311], [5.457, 1.358, 19.486], [6.944, 7.309, 17.357], [10.142, 8.227, 19.696], [8.001, 1.22, 21.888], [10.643, 1.072, 19.014], [9.112, 6.47, 21.601], [6.627, 8.213, 23.35], [10.524, 4.92, 16.442], [7.998, 4.72, 21.882], [3.948, 11.409, 18.273], [5.334, 2.967, 22.987], [7.48, 8.199, 19.702], [6.588, 2.973, 21.404], [10.627, 4.599, 19.671], [1.377, 8.219, 23.364], [6.588, 9.963, 21.397], [2.749, 4.716, 21.882], [2.75, 1.216, 21.883], [9.328, 0.806, 15.855], [2.884, 8.161, 12.062], [6.41, 4.96, 14.803], [4.318, 1.464, 12.147], [-0.124, 6.642, 12.815], [5.265, 1.053, 13.789], [8.937, 8.123, 17.973], [5.514, 8.551, 16.529], [7.246, 8.55, 13.403], [8.96, 4.582, 15.302], [0.462, 8.794, 17.408], [7.072, 9.42, 15.376], [6.045, 3.155, 15.966], [2.56, 1.123, 19.72], [10.851, 0.448, 13.45], [4.365, 10.175, 14.991], [2.61, 3.041, 17.778], [4.572, 5.922, 14.659], [7.664, 4.763, 19.773], [8.224, 6.825, 14.111]]}, "run_times": ["melt and quench of 2 cells with the learned potential PET-MAD, 64 runs (164 atoms): 1,986 to 5,424 s each on 4 vCPUs (AMD EPYC, Intel Xeon).", "r²SCAN relaxation, 128 runs (164 atoms): 110 to 802 s each on 16 vCPUs (AMD EPYC, Intel Xeon).", "HSE06 single point, 4 runs (164 atoms): 373 to 626 s each on 16 vCPUs (AMD EPYC, Intel Xeon)."]}